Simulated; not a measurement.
{"formula": "Mg2TeS", "space_group": "P3m1", "property": "doping limits", "method": {"name": "r²SCAN+rVV10 supercells of the charged native defects, at one k-point, corrected for their size, and set against HSE06's band edges", "program": "VASP 6.6.1, with our DFT code for the band edges and the permittivity, and pydefect 0.10.1 for the correction", "known_error": "Where two crystals' limits differed by 0.75 eV or more, the one with the lower value had reached the higher measured carrier density in 26 of 26 p-type pairs, mostly against three oxides, and 36 of 47 n-type ones, and in wide gaps the limits can be too hopeful by 0.7 eV or more."}, "notes": ["The limits are from vacancies of Mg, Te and S; interstitial Mg, Te and S; the antisites S on Mg, Te on Mg, Mg on S and Mg on Te. Net charges are in brackets, with any spin. With its electrons paired, each is taken at its usual charges, or, if it has none, at growing charges of both signs, up to one that is too great for it, and beyond 4 only as far as its ions' full charges lead. Unpaired electrons are tried where one of those states has a level for them. A listed state needn't be the defect's stable one anywhere in the gap, and at a high charge may include carriers that the host traps beside it. The supercell has 48 atoms, and its images lie 11.0 Å apart. There, at one mean-value k-point, away from Γ, VASP relaxed 68 defect structures with PBEsol, and then, with r²SCAN+rVV10, each defect's best at each charge that it held. A relaxation stops, often at its first step in the second functional, once it is predicted to gain under 4 meV more in the first or 8 meV in the second, and that gain is counted. One that runs out of steps may have up to 50 meV left. The size correction (after Kumagai and Oba) uses a static permittivity of 7.0 to 7.7 by axis.", "A limit is the Fermi level at which the first of these native defects costs nothing, and says nothing of whether a dopant dissolves or is shallow.", "The remaining notes are on the crystal's structure and ground state.", "The gap in r²SCAN+rVV10 is typically 20 to 30% too narrow, by our tests.", "With spin–orbit coupling a gap in r²SCAN+rVV10 is usually too narrow, so it needn't be nearer the real one than the gap without."], "caution": "Some of these results are doubtful; see the notes after them.", "structure": {"cell": {"a": 4.275, "c": 6.96}, "sites": [["Mg", "1a", 0, 0, 0], ["Mg", "1b", "1/3", "2/3", 0.4371], ["Te", "1a", 0, 0, 0.5984], ["S", "1b", "1/3", "2/3", 0.0867]], "relaxed_in": "r²SCAN+rVV10", "starting_structure": "a calculated one from the Open Quantum Materials Database"}, "values": {"host_band_gap_eV": 2.4, "p_type_limit_above_valence_band_eV": -0.14, "n_type_limit_below_conduction_band_eV": -0.57, "growth_for_these_limits": "the best for each doping"}, "ground_state": {"method": "r²SCAN+rVV10", "program": "our DFT code", "energy_above_hull_meV_per_atom": 91, "magnetic_order": "none"}, "notes_on_the_results": {"notes": ["Aligned by the mean electrostatic potential, HSE06's valence-band top lies 0.30 eV below r²SCAN+rVV10's, and its conduction-band bottom 0.03 eV above r²SCAN+rVV10's, whose gap is 2.07 eV with the supercell's settings. These values leave out spin–orbit coupling, which narrows the ground state's gap by 0.27 eV. The chemical potentials are bounded by the crystal's competing phases, calculated in our DFT code with r²SCAN+rVV10 at 0 K. Any lower form of its own formula is ignored. These energies put the crystal 91 meV per atom above its competing phases of other formulas, so it is taken as level with them, which narrows the chemical potentials' range or fixes them. No growth is in equilibrium with so unstable a crystal. Its own atoms' chemical potentials are on average 0.09 eV higher than those that are used, and one element's may be many times that, which could shift a limit either way.", "p-type limit: −0.14 eV, counted from the valence-band top into the gap, and so inside the band. Only with the Fermi level there would interstitial Mg (2+) cost nothing. By HSE06's edges that is too near the edge to tell whether p-type doping is hindered. This is with chemical potentials, counted from the elements at 0 K, of −1.97 eV for Mg, −0.09 eV for Te and −1.43 eV for S, in equilibrium with solid MgS from the Materials Project, solid MgTe from the Materials Project and solid MgTe₂ from the Materials Project.", "In that growth, with the Fermi level at the valence-band top, the formation energies, in the order in which the donors would pin it, are 0.29 eV for interstitial Mg (2+), 0.97 eV for Te on Mg (2+), 1.02 eV for the S vacancy (2+), 1.18 eV for the Te vacancy (2+), 2.82 eV for Mg on Te (4+), 2.81 eV for Mg on Te (3+, spin 1/2), 4.05 eV for Mg on S (4+), 3.30 eV for Mg on S (3+, spin 1/2), 2.68 eV for S on Mg (2+), 1.46 eV for Te on Mg (+, spin 1/2), 2.94 eV for Mg on S (2+), 3.04 eV for Mg on Te (2+), 1.91 eV for the Te vacancy (+, spin 1/2), 2.76 eV for S on Mg (+, spin 1/2), 4.24 eV for Mg on S (+, spin 1/2) and 4.46 eV for Mg on Te (+, spin 1/2). Where a defect costs more at a greater charge, by these energies it never takes that charge with the Fermi level in the gap. Interstitial Mg (2+) has 3 S at 2.86 Å, 3 Te at 2.86 Å and 3 Mg at 3.09 Å.", "n-type limit: −0.57 eV, counted from the conduction-band bottom into the gap, and so inside the band. Only with the Fermi level there would the Mg vacancy (2−) cost nothing. This is with chemical potentials, counted from the elements at 0 K, of 0.00 eV for Mg, −2.06 eV for Te and −3.40 eV for S, in equilibrium with elemental Mg, solid MgS from the Materials Project and solid MgTe from the Materials Project.", "In that growth, with the Fermi level at the conduction-band bottom, the formation energies, in the order in which the acceptors would pin it, are 1.14 eV for the Mg vacancy (2−), 1.83 eV for interstitial S (2−), 2.03 eV for the S vacancy (2−), 2.11 eV for the Te vacancy (2−), 1.26 eV for the Te vacancy (−, spin 1/2), 2.72 eV for interstitial Te (2−), 1.39 eV for the S vacancy (−, spin 1/2), 2.91 eV for Mg on S (2−), 4.97 eV for Mg on Te (3−, spin 1/2), 6.76 eV for Mg on Te (4−), 3.69 eV for Mg on Te (2−), 2.22 eV for Mg on S (−, spin 1/2), 4.88 eV for S on Mg (2−), 2.85 eV for Mg on Te (−, spin 1/2), 2.98 eV for interstitial Te (−, spin 1/2), 3.03 eV for the Mg vacancy (−, spin 1/2), 3.36 eV for interstitial S (−, spin 1/2) and 6.40 eV for S on Mg (−, spin 1/2). Where a defect costs more at a greater charge, by these energies it never takes that charge with the Fermi level in the gap. For S on Mg (4−) there is only a rough estimate from PBEsol, by which it would pin the Fermi level later. Around the Mg vacancy (2−), its 3 nearest S (at first 2.54 Å away) move about 0.3 Å outwards, and its nearest Te (at first 2.80 Å away) moves about 0.2 Å inwards.", "S on Mg (4+), S on Mg (3+), Te on Mg (4+) and Te on Mg (3+) are left out, since each doesn't hold that charge here, and takes electrons from the valence band or from distant atoms. Mg on S (4−) is left out, since it doesn't hold that charge here, and gives electrons to the conduction band or to distant atoms. Whether a defect holds a charge was tested only in PBEsol or r²SCAN, so a state that is left out might be held with the Fermi level between r²SCAN's band edge and HSE06's. The p-type limit lies beyond r²SCAN's own band edge, so such a state could pin the Fermi level sooner. A hole or an electron in a wide orbital that is made of a band's own states is taken to move with that band's edge from r²SCAN to HSE06. The formation energies above include that change, which is 0.30 eV for the Mg vacancy (−, spin 1/2) and 0.06 eV for Mg on Te (4−).", "The remaining notes are on the crystal's structure and ground state.", "Another structure of this formula, one from Alexandria in space group I-42d, lies 35 meV per atom below the crystal."]}, "run_times": {"this_property": ["Our DFT code, r²SCAN single point, 2 runs (4 atoms): 9 s (108 k-points) and 10 s (450 k-points) on 4 vCPUs (AMD EPYC).", "Our DFT code, r²SCAN single point with band energies, 2 runs (4 atoms, 108 k-points): 6 s (bands at 3 k-points) and 11 s (bands at 69 k-points) on 4 vCPUs (AMD EPYC).", "Our DFT code, HSE06 single point (4 atoms, 108 k-points): 23 s on 16 vCPUs (Intel Xeon).", "Our DFT code, r²SCAN single point with band energies (4 atoms, 240 k-points, bands at 4 k-points): 4 s on 4 vCPUs (Intel Xeon).", "Our DFT code, r²SCAN DFPT Γ-point phonons, permittivity and Born charges with their ground state (4 atoms, 196 k-points, further k-points of its own for the field's response): 49 s on 4 vCPUs (Intel Xeon).", "pydefect, finite-size charge corrections, 102 runs: 1 to 4 s each on 4 vCPUs, summing to 4.2 min.", "Its runs, timed or not, include those on the perfect crystal, and any on an element, but not those behind its hull of competing phases."]}}